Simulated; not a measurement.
{"formula": "BaSrZn2O2Se2", "space_group": "P3m1", "property": "point defect", "of": {"defect": "K on Ba's site"}, "method": {"name": "r²SCAN supercell at one k-point, searched from several starting structures in PBEsol, corrected for its size, and set against HSE06's band edges", "program": "VASP 6.6.1, with our DFT code for the band edges and the permittivity, and pydefect 0.10.1 for the correction", "known_error": "Twenty-four acceptors' levels were 0.26 eV from measured ones on average, and mostly too deep, and localised holes were up to 0.8 eV too deep; formation energies were 0.5 eV off for Schottky and Frenkel pairs, nearly all in halides, and a like calculation of neutral oxygen vacancies was 0.8 eV off."}, "notes": ["Charges from +1 to −1 were calculated, in a supercell of 56 atoms whose images lie 10.8 Å apart. There, at one mean-value k-point, away from Γ, VASP relaxed ten defect structures with PBEsol, and then, with r²SCAN, the best at each charge that the defect held. A relaxation stops, often at its first step in the second functional, once it is predicted to gain under 4 meV more in the first or 8 meV in the second, and that gain is counted. One that runs out of steps may have up to 50 meV left. The size correction (after Kumagai and Oba) uses a static permittivity of 9.0 to 11.9 by axis.", "The remaining notes are on the crystal's structure and ground state.", "The gap in r²SCAN is typically 20 to 30% too narrow, by our tests."], "caution": "Some of these results are doubtful; see the notes after them.", "structure": {"cell": {"a": 4.091, "c": 12.048}, "sites": [["Ba", "1a", 0, 0, 0], ["Sr", "1b", "1/3", "2/3", 0.4996], ["Zn", "1c", "2/3", "1/3", 0.2891], ["Zn", "1c", "2/3", "1/3", 0.7716], ["O", "1c", "2/3", "1/3", 0.4456], ["O", "1c", "2/3", "1/3", 0.9285], ["Se", "1a", 0, 0, 0.6974], ["Se", "1b", "1/3", "2/3", 0.2145]], "relaxed_in": "r²SCAN", "starting_structure": "a calculated one from the Open Quantum Materials Database"}, "values": {"host_band_gap_eV": 3.14, "stable_charges": [0, -1], "further_charges_may_be_stable": true, "transition_levels": [{"charges": "0/-1", "above_valence_band_eV": 0.46, "below_conduction_band_eV": 2.68, "kind": "hole localised at the defect"}], "formation_energy_with_fermi_level_at_valence_band_top_eV": {"0": 1.57, "-1": 2.03}, "formation_energy_with_fermi_level_in_mid_gap_eV": 0.46, "growth_for_these_energies": {"favours_the_defect": "most", "chemical_potentials_from_elements_at_0_K_eV": {"K": -1.79, "Ba": -4.19}, "in_equilibrium_with": ["the phases into which the crystal would decompose, in its place", "solid BaSe from the Materials Project", "solid ZnO from the Materials Project", "solid BaSeO₃ from the Materials Project", "solid K₂ZnSe₂ from the Materials Project"]}, "unpaired_electrons": {"0": 1, "-1": 0}, "capture_of_a_carrier": {"charge_before": 0, "captures": "electron", "zero_phonon_line_eV": 2.68, "relaxation_energy_eV": 0.64, "mean_phonon_energy_meV": 31, "huang_rhys_factor": 20.7, "classical_barrier_to_nonradiative_capture_eV": 1.6, "emission_peak_if_radiative_eV": 2.03, "emission_width_at_300_K_eV": 0.45}}, "ground_state": {"method": "r²SCAN", "program": "our DFT code", "energy_above_hull_meV_per_atom": 24, "magnetic_order": "none"}, "notes_on_the_results": {"notes": ["Aligned by the mean electrostatic potential, HSE06's valence-band top lies 0.39 eV below r²SCAN's, and its conduction-band bottom 0.18 eV above r²SCAN's, whose gap is 2.57 eV with the supercell's settings. Unless it is said below, a deep level stays put while those edges move, so its depth changes by that edge's shift.", "At the level (0/−1) the hole is localised on and around one O (one with 2 Ba, 1 K and 1 Zn neighbours). Its energy is taken from the orbital that it empties, in the distorted cell with that orbital filled, since r²SCAN would spread it out, and moves with the valence-band top from r²SCAN to HSE06. It isn't known whether the defect can turn positive, since no starting structure put a second hole into the first one's distortion.", "At a charge of −1, it has 3 O at 2.62 Å and 3 Se at 3.48 Å, where Ba had 3 O at 2.51 Å and 3 Se at 3.50 Å. At a charge of 0 the defect has the localised hole. 53% of its orbital is on one O, with 24% on one Se nearby. The O's bond to Zn, of 1.86 Å, lengthens by 0.02 Å, its 2 bonds to Ba, of 2.47 Å, lengthen by 0.14 Å, and its bond to K, of 2.62 Å, hardly changes. The O moves 0.27 Å relative to those neighbours.", "These energies put the crystal 24 meV per atom above its competing phases of other formulas, which is within the functional's error, so it is taken as level with them, which narrows the chemical potentials' range or fixes them.", "At a charge of 0 the defect can capture an electron from the conduction-band bottom, which frees 2.68 eV. The atoms then move, by 3.6 amu^½ Å in mass-weighted distance, and give 0.64 eV to phonons, so the emission peaks at 2.03 eV. Of that relaxation, 0.18 eV is the correction for the cell's size, mostly for the ions' polarisation beyond it. The motion and its forces are only those within the cell. By the forces that set off that motion, the phonons' mean energy is 31 meV, and so the Huang–Rhys factor is 21. That makes the band 0.33 eV wide at half its height in the cold, and 0.45 eV at 300 K. The two states' parabolas cross 1.6 eV up, which is the classical barrier to capture without light. Any error in HSE06's gap passes into these energies. Stiff modes rule the phonons' mean energy, so the Huang–Rhys factor is a lower bound. In our tests in GaN, this method's emission peaks were 0.15 to 0.9 eV too low.", "Whether the perfect crystal traps a hole as deeply isn't known.", "With the Fermi level at the valence-band top, the formation energy is 2.65 eV at a charge of +1. By these runs that charge is never stable, and in a larger cell the defect may not keep it.", "O₂ is taken as no richer than at 1000 K and 1 bar, and all else is at 0 K. With the Fermi level less than 1.11 eV below the conduction-band bottom its energy is below zero, so it would form until it had pushed the Fermi level back.", "Only the nearest neighbours are listed, so longer bonds may be left out. HSE06 often makes so wide a gap too narrow, by a few tenths of an eV or, in the widest, by over 2 eV, so levels may lie further from one edge or both than is given, and one just inside the true gap may be missed. The edges' error also passes into the formation energies of charged states, and of those with a shallow or localised carrier."]}, "run_times": {"this_property": ["Our DFT code, r²SCAN single point (8 atoms, 72 k-points): 9 s on 4 vCPUs (AMD EPYC).", "Our DFT code, HSE06 single point (8 atoms, 72 k-points): 26 s on 16 vCPUs (AMD EPYC).", "Our DFT code, r²SCAN single point with band energies (8 atoms, 144 k-points, bands at 4 k-points): 9 s on 4 vCPUs (AMD EPYC).", "Our DFT code, r²SCAN DFPT Γ-point phonons, permittivity and Born charges with their ground state (8 atoms, 144 k-points, further k-points of its own for the field's response): 45 s on 16 vCPUs (AMD EPYC).", "pydefect, finite-size charge corrections, 16 runs: 2 to 4 s each on 4 vCPUs, summing to 47 s.", "Its runs, timed or not, include those on the perfect crystal, and any on an element, but not those behind its hull of competing phases."]}}